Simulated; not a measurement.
{"formula": "LiSn2As2", "space_group": "R-3m", "property": "cell", "units": {"volume": "Å³ per atom", "a": "Å", "c": "Å"}, "notes": ["A calculated cell leaves out zero-point and thermal expansion, unless its method names them.", "The starting structure is a calculated one, made by putting other elements into a structure from the Materials Project or the Crystallography Open Database and relaxing it with the learned potential PET-OMat, with 5 atoms in the primitive cell.", "The real crystal has Sn in place of some of this Li. This is the ideal LiSn₂As₂.", "A method without structure_from relaxed the crystal itself. Its time sums all of its runs on this crystal, with any search of magnetic orders. A method with structure_from starts from that ground state, whose runs its time leaves out, and so does one with relaxed_again_from, which then relaxes the crystal by its own method. Runs on elements and free atoms, which many crystals share, are mostly left out too. Machines differ, so like runs' times can differ severalfold. K-points are counted before symmetry."], "calculated": {"the local density approximation": [{"method": "LDA", "program": "our DFT code", "values": {"volume": 22.05, "a": 3.953, "c": 24.44}, "vCPU_hours": 0.071, "longest_run": "Our DFT code, LDA relaxation (5 atoms, 800 k-points, 6 steps): 22 s on 4 vCPUs (Intel Xeon)"}], "GGAs": [{"method": "AM05", "program": "VASP 6.6.1", "values": {"volume": 23.04, "a": 3.982, "c": 25.16}}, {"method": "BLYP", "program": "our DFT code", "values": {"volume": 26.78, "a": 4.145, "c": 26.995}, "vCPU_hours": 0.062, "longest_run": "Our DFT code, BLYP relaxation (5 atoms, 722 k-points, 5 steps): 13 s on 4 vCPUs (AMD EPYC)"}, {"method": "PBE", "program": "our DFT code", "values": {"volume": 24.14, "a": 4.044, "c": 25.561}, "vCPU_hours": 0.077, "longest_run": "Our DFT code, PBE relaxation (5 atoms, 392 k-points, 8 steps): 22 s on 4 vCPUs (Intel Xeon)"}, {"method": "PBEsol", "program": "our DFT code", "values": {"volume": 22.8, "a": 3.986, "c": 24.855}, "vCPU_hours": 0.077, "longest_run": "Our DFT code, PBEsol relaxation (5 atoms, 392 k-points, 7 steps): 21 s on 4 vCPUs (Intel Xeon)"}, {"method": "revPBE", "program": "our DFT code", "values": {"volume": 24.92, "a": 4.07, "c": 26.051}, "vCPU_hours": 0.074, "longest_run": "Our DFT code, revPBE relaxation (5 atoms, 800 k-points, 7 steps): 25 s on 4 vCPUs (Intel Xeon)"}, {"method": "RPBE", "program": "our DFT code", "values": {"volume": 25.17, "a": 4.076, "c": 26.24}, "vCPU_hours": 0.077, "longest_run": "Our DFT code, RPBE relaxation (5 atoms, 784 k-points, 6 steps): 24 s on 4 vCPUs (Intel Xeon)"}], "GGAs with dispersion forces": [{"method": "BEEF-vdW", "program": "VASP 6.6.1", "values": {"volume": 24.96, "a": 4.074, "c": 26.04}}, {"method": "optB86b-vdW", "program": "VASP 6.6.1", "values": {"volume": 23.48, "a": 4.013, "c": 25.257}}, {"method": "optB88-vdW", "program": "VASP 6.6.1", "values": {"volume": 24.12, "a": 4.043, "c": 25.561}}, {"method": "PBE+D3", "program": "our DFT code", "values": {"volume": 22.54, "a": 3.989, "c": 24.528}, "vCPU_hours": 0.073, "longest_run": "Our DFT code, PBE+D3 relaxation (5 atoms, 392 k-points, 7 steps): 20 s on 4 vCPUs (Intel Xeon)"}, {"method": "rev-vdW-DF2", "program": "VASP 6.6.1", "values": {"volume": 23.67, "a": 4.022, "c": 25.344}}, {"method": "revPBE+D3", "program": "our DFT code", "values": {"volume": 21.85, "a": 3.963, "c": 24.105}, "vCPU_hours": 0.087, "longest_run": "Our DFT code, revPBE+D3 relaxation (5 atoms, 392 k-points, 7 steps): 19 s on 4 vCPUs (Intel Xeon)"}, {"method": "rVV10", "program": "VASP 6.6.1", "values": {"volume": 24.8, "a": 4.087, "c": 25.716}}, {"method": "vdW-DF-cx", "program": "VASP 6.6.1", "values": {"volume": 23.09, "a": 3.992, "c": 25.097}}, {"method": "vdW-DF2", "program": "VASP 6.6.1", "values": {"volume": 27.56, "a": 4.196, "c": 27.12}}, {"method": "vdW-DF3-opt2", "program": "VASP 6.6.1", "values": {"volume": 23.52, "a": 4.016, "c": 25.261}}], "meta-GGAs": [{"method": "LAK", "program": "VASP 6.6.1", "values": {"volume": 26.06, "a": 4.077, "c": 27.154}}, {"method": "MS2", "program": "VASP 6.6.1", "values": {"volume": 23.36, "a": 3.995, "c": 25.35}}, {"method": "r²SCAN", "program": "our DFT code", "values": {"volume": 23.77, "a": 4.002, "c": 25.71}, "vCPU_hours": 0.11, "longest_run": "Our DFT code, r²SCAN relaxation (5 atoms, 392 k-points, 9 steps): 13 s on 4 vCPUs (AMD EPYC)"}, {"method": "r²SCAN", "program": "VASP 6.6.1", "values": {"volume": 23.83, "a": 4.003, "c": 25.766}}, {"method": "r²SCAN+D3", "program": "our DFT code", "values": {"volume": 23.05, "a": 3.978, "c": 25.234}, "vCPU_hours": 0.11, "longest_run": "Our DFT code, r²SCAN+D3 single point with band energies (5 atoms, 400 k-points, bands at 276 k-points): 15 s on 4 vCPUs (AMD EPYC)"}, {"method": "r²SCAN+D4", "program": "our DFT code", "values": {"volume": 23.32, "a": 3.987, "c": 25.408}, "vCPU_hours": 0.17, "longest_run": "Our DFT code, r²SCAN+D4 single point with band energies (5 atoms, 400 k-points, bands at 276 k-points): 69 s on 4 vCPUs (Intel Xeon)"}, {"method": "r²SCAN+rVV10", "program": "our DFT code", "values": {"volume": 23.27, "a": 3.986, "c": 25.369}, "vCPU_hours": 0.11, "longest_run": "Our DFT code, r²SCAN+rVV10 relaxation (5 atoms, 392 k-points, 8 steps): 16 s on 4 vCPUs (Intel Xeon)"}, {"method": "SCAN", "program": "VASP 6.6.1", "values": {"volume": 23.64, "a": 3.997, "c": 25.628}}], "hybrid functionals": [{"method": "B3LYP", "program": "our DFT code", "values": {"volume": 25.77, "a": 4.058, "c": 27.098}, "vCPU_hours": 2.3, "longest_run": "Our DFT code, B3LYP relaxation (5 atoms, 100 k-points, 7 steps): 8.2 min on 16 vCPUs (AMD EPYC)"}, {"method": "HSE06+D3", "program": "our DFT code", "values": {"volume": 21.75, "a": 3.92, "c": 24.517}, "vCPU_hours": 1.4, "longest_run": "Our DFT code, HSE06+D3 relaxation (5 atoms, 100 k-points, 11 steps): 3.0 min on 16 vCPUs (AMD EPYC)"}, {"method": "HSEsol", "program": "our DFT code", "values": {"volume": 22.97, "a": 3.942, "c": 25.609}, "vCPU_hours": 0.64, "longest_run": "Our DFT code, HSEsol relaxation (5 atoms, 100 k-points, 8 steps): 2.0 min on 16 vCPUs (AMD EPYC)"}, {"method": "PBE0", "program": "our DFT code", "values": {"volume": 23.77, "a": 3.968, "c": 26.147}, "vCPU_hours": 0.86, "longest_run": "Our DFT code, PBE0 relaxation (5 atoms, 100 k-points, 8 steps): 2.8 min on 16 vCPUs (Intel Xeon)"}, {"method": "r²SCAN0", "program": "our DFT code", "values": {"volume": 23.63, "a": 3.956, "c": 26.16}, "vCPU_hours": 1.9, "longest_run": "Our DFT code, r²SCAN0 relaxation (5 atoms, 100 k-points, 9 steps): 6.9 min on 16 vCPUs (Intel Xeon)"}, {"method": "r²SCANh", "program": "our DFT code", "values": {"volume": 23.83, "a": 3.974, "c": 26.144}, "vCPU_hours": 2.2, "longest_run": "Our DFT code, r²SCANh relaxation (5 atoms, 100 k-points, 7 steps): 7.9 min on 16 vCPUs (Intel Xeon)"}]}, "without_a_value": [{"methods": ["revTPSS in VASP"], "why": "Our set-up doesn't run it."}, {"methods": ["OFR2 in VASP"], "why": "Our set-up doesn't run it."}]}